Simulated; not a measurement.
{"formula": "BaZrSi3O9", "space_group": "P-6c2", "property": "Seebeck coefficient against doping and temperature", "of": {"carriers": "holes"}, "method": {"name": "Boltzmann equation at a constant relaxation time, on HSE06's bands with spin–orbit coupling, as our own script fitted them to its levels and r²SCAN's", "program": "The DFT code and BoltzTraP2 26.3.1", "known_error": "In our only tests with gaps over 1 eV in r²SCAN, on three oxides and TiCoSb, whose gaps reach 2.2 eV, it fell short of all 14 measured coefficients, typically by a third. Our checks add no k-points between the lines that a note describes, so a value can occasionally be off by several times what they show, above all where many bands cross near an edge, as in a supercell."}, "notes": ["Each mass is that of one parabolic band with as many holes and the same conductivity or Seebeck coefficient.", "The values without an axis are for grains of all orientations side by side.", "While one sign of carrier conducts, the coefficient depends on how the relaxation time changes with energy, and not on its length. The second set of values has scattering in proportion to the density of states, which in doped crystals missed measurements by more, nearly always falling short, and sometimes had the wrong sign.", "Doping only moves the Fermi level in the static crystal's bands, which is crude at 10²¹ per cm³. Phonon drag and polarons are left out, and whether the crystal can be so doped or so heated isn't calculated.", "The remaining notes are on the crystal's structure and ground state.", "The gap in r²SCAN is typically 20 to 30% too narrow, by our tests."], "caution": "Some of these results are doubtful; see the notes after them.", "values": {"net_doping_per_cm3": [1e+18, 1e+19, 1e+20, 1e+21], "seebeck_coefficient_microvolt_per_K": {"300 K": [701, 502, 304, 109], "600 K": [761, 563, 364, 169], "900 K": [794, 596, 398, 200]}, "seebeck_coefficient_with_scattering_by_density_of_states_microvolt_per_K": {"300 K": [699, 500, 302, 101], "600 K": [743, 544, 345, 143], "900 K": [769, 570, 372, 171]}, "seebeck_coefficient_by_axis_microvolt_per_K": {"a": {"300 K": [687, 488, 289, 91], "600 K": [742, 544, 346, 150], "900 K": [780, 581, 383, 187]}, "c": {"300 K": [705, 506, 308, 113], "600 K": [766, 567, 369, 173], "900 K": [798, 599, 401, 202]}}, "conductivity_over_relaxation_time_1e18_per_ohm_m_s": {"300 K": [0.0095, 0.095, 0.95, 8.9], "600 K": [0.0085, 0.085, 0.85, 8.0], "900 K": [0.0074, 0.074, 0.73, 6.9]}, "conductivity_over_relaxation_time_by_axis_1e18_per_ohm_m_s": {"a": {"300 K": [0.0032, 0.032, 0.31, 2.6], "600 K": [0.0025, 0.025, 0.24, 2.2], "900 K": [0.002, 0.02, 0.19, 1.8]}, "c": {"300 K": [0.022, 0.22, 2.2, 21], "600 K": [0.021, 0.21, 2.1, 20], "900 K": [0.018, 0.18, 1.8, 17]}}, "fermi_level_below_the_valence_band_top_eV": {"300 K": [-0.16, -0.1, -0.04, 0.05], "600 K": [-0.36, -0.24, -0.12, 0.03], "900 K": [-0.57, -0.39, -0.21, -0.02]}, "conductivity_mass_in_electron_masses": {"300 K": [3.0, 3.0, 3.0, 3.2], "600 K": [3.3, 3.3, 3.3, 3.5], "900 K": [3.8, 3.8, 3.8, 4.1]}, "seebeck_mass_in_electron_masses": {"300 K": [5.0, 5.0, 4.9, 4.0], "600 K": [4.0, 4.0, 3.9, 3.6], "900 K": [3.4, 3.4, 3.4, 3.2]}, "highest_power_factor_over_relaxation_time_1e10_W_per_m_K2_s": {"300 K": 13, "600 K": 23, "900 K": 28}, "doping_at_that_power_factor_per_cm3": {"300 K": 4e+20, "600 K": 9e+20, "900 K": 1e+21}, "seebeck_coefficient_at_that_power_factor_microvolt_per_K": {"300 K": 175, "600 K": 175, "900 K": 200}, "gap_of_these_bands_eV": 6.52}, "structure": {"cell": {"a": 6.785, "c": 10.059}, "sites": [["Ba", "2a", 0, 0, 0], ["Zr", "2c", "1/3", "2/3", 0], ["Si", "6k", 0.4436, 0.054, 0.25], ["O", "6k", 0.4213, 0.2842, 0.25], ["O", "12l", 0.0857, 0.4061, 0.117]], "relaxed_in": "r²SCAN", "starting_structure": "a calculated one from the Materials Project"}, "ground_state": {"method": "r²SCAN", "program": "dft", "energy_above_hull_meV_per_atom": 0, "magnetic_order": "none"}, "notes_on_the_results": {"notes": ["The bands are r²SCAN's, corrected by a fit to HSE06's own levels at 36 k-points. Near the edges the fit misses a point that is left out of it by about 3 meV, on average.", "The bands have a gap of 6.52 eV, against a gap of 5.38 eV in r²SCAN with spin–orbit coupling.", "Within 0.3 eV of their top, the valence bands have maxima at K (one valley), at K (2 valleys, in one spin–orbit branch, 0.12 eV lower), at K (2 valleys, in one spin–orbit branch, 0.14 eV lower), at Γ (one valley, in one spin–orbit branch, 0.19 eV lower) and further off at other points. Valleys with a barrier of under 15 meV between them count as one. Where the coupling parts the spins, a valley that is named for a point may lie beside it. Where two bands cross, the interpolation can make the crossing look like a valley.", "The sums count the calculated bands' states within 1.2 eV of the band edges, with BoltzTraP2's limit on the Fermi function's argument (fd._FD_XMAX) set to 60. For the second set, our script finds the mean squared velocity at each energy in bins of 0.005 meV, on up to eight randomly shifted k-meshes.", "BoltzTraP2 interpolated the bands from 171 k-points that symmetry leaves distinct, and misses further points near the edges by about 1 meV. The crystal's lattice planes lie up to 10.1 Å apart, so each k-point near a band edge was put on a line of 16 across the zone, at right angles to those planes. As a check, the sums were repeated with lines of half as many, and with a Fourier series that is smoother from one line to the next, each time with other random shifts. That changes the given tables of Seebeck coefficients and conductivities by 3% or less, with a coefficient's size taken as at least 86 μV/K and at most 500.", "The highest power factor is sought among the dopings of 10¹⁷ to 10²¹ per cm³ that give the coefficient the carriers' own sign, and leave the Fermi level within 0.5 eV of the gap. At 900 K it is still rising at one of those limits."]}, "run_times": {"this_property": ["r²SCAN+SOC single point with band energies, 4 runs (28 atoms, 48 k-points): from 18 s (bands at 4 k-points) to 69 s (bands at 83 k-points) on 16 vCPUs (AMD EPYC), summing to 2.4 min.", "Gaussian-process model of a hybrid's correction to the bands, 3 runs: 1 to 2 s each on 4 vCPUs (Intel Xeon), summing to 4 s.", "HSE06+SOC single point with band energies, 5 runs (28 atoms, 18 k-points, bands at 6 k-points, light settings): 2.0 to 4.8 min each on 32 vCPUs, summing to 16 min.", "r²SCAN+SOC single point with band energies, 2 runs (28 atoms, 48 k-points): 86 s (bands at 49 k-points) and 2.1 min (bands at 48 k-points) on 16 vCPUs (Intel Xeon).", "BoltzTraP2, band interpolation and Boltzmann transport, 3 runs (28 atoms, 40 bands): from 42 s (95 irreducible k-points) to 46 s (171 irreducible k-points) on 4 vCPUs (AMD EPYC), summing to 2.2 min.", "BoltzTraP2, band interpolation and search for valleys (28 atoms, 40 bands, 80 irreducible k-points): 2 s on 4 vCPUs (AMD EPYC).", "Together these used 10 vCPU-hours."]}}